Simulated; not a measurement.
{"formula": "BaV2SiO8", "space_group": "P-3", "property": "electric field gradients and quadrupole couplings", "method": {"name": "r²SCAN", "program": "dft", "known_error": "In our tests on 74 crystals, 83 quadrupole couplings of various elements lay typically 10% from the measured ones, and within 25% four times in five, though small ones can be far off."}, "notes": ["The gradients are for atoms at rest. Vzz is the tensor's principal value of largest size. A coupling is the size of eQVzz/h, for the isotope's tabulated quadrupole moment Q (Stone, IAEA, INDC(NDS)-0833, 2021). A site's number counts its element's sites in the structure's order.", "The remaining notes are on the crystal's structure and ground state.", "In our tests on thirteen oxides of pentavalent V, the gap in r²SCAN was from 13% narrower than the measured one to 30% wider, and more often wider."], "values": {"sites": {"Ba": {"Vzz_1e21_V_per_m2": -8.59, "asymmetry": 0.0, "isotope": "137Ba", "quadrupole_coupling_size_MHz": 49.0, "highest_NQR_line_MHz": 24.5}, "V": {"Vzz_1e21_V_per_m2": 1.21, "asymmetry": 0.0, "Vzz_axis": "along c (towards a neighbouring O)", "isotope": "51V", "quadrupole_coupling_size_MHz": 1.53, "highest_NQR_line_MHz": 0.327}, "Si": {"Vzz_1e21_V_per_m2": -0.21, "asymmetry": 0.0}, "O1": {"Vzz_1e21_V_per_m2": 1.2, "asymmetry": 0.0, "isotope": "17O", "quadrupole_coupling_size_MHz": 0.743, "highest_NQR_line_MHz": 0.223}, "O2": {"Vzz_1e21_V_per_m2": 5.73, "asymmetry": 0.21, "isotope": "17O", "quadrupole_coupling_size_MHz": 3.55, "highest_NQR_line_MHz": 1.05}}}, "structure": {"cell": {"a": 5.181, "c": 7.133}, "sites": [["Ba", "1a", 0, 0, 0], ["V", "2d", "1/3", "2/3", 0.285], ["Si", "1b", 0, 0, 0.5], ["O", "2d", "1/3", "2/3", 0.0532], ["O", "6g", 0.0841, 0.3065, 0.3522]], "relaxed_in": "r²SCAN", "starting_structure": "a calculated one from the Alexandria database"}, "ground_state": {"method": "r²SCAN", "program": "dft", "energy_above_hull_meV_per_atom": 36, "magnetic_order": "none"}, "notes_on_the_results": {"notes": ["By Löwdin's projections, V's d orbitals hold 3.25 electrons, and dxy + dx²−y² − (dxz + dyz)/2 − dz² is −0.12, with z along the axis of Vzz. These counts move charge from anions to cations, so they compare only between sites with like neighbours, and to about 0.03 electron. A positive imbalance makes Vzz more positive, but uneven p orbitals, which aren't counted, often outweigh it."]}, "run_times": {"this_property": ["r²SCAN single point with electric field gradients (12 atoms, 294 k-points): 16 s on 4 vCPUs (AMD EPYC).", "r²SCAN single point (12 atoms, 294 k-points): 17 s on 4 vCPUs (AMD EPYC).", "Together these used 2.2 vCPU-minutes."]}}